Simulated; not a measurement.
{"formula": "BaAl2Te4", "space_group": "P4/nbm", "property": "point defect", "of": {"defect": "interstitial Te"}, "method": {"name": "HSE06 supercell at one k-point, with the atoms held where r²SCAN+rVV10 left them after a search in PBEsol, and corrected for its size", "program": "VASP 6.6.1, with our DFT code for the band gap and the permittivities, and pydefect 0.10.1 for the correction", "known_error": "This sort of defect wasn't checked systematically, but donors' levels deeper than 0.1 eV were 0.3 eV from measured ones on average, and anion vacancies' 0.5 eV."}, "notes": ["Charges from +2 to −2 were calculated, in a supercell of 56 atoms whose images lie 13.4 Å apart. There, at one mean-value k-point, away from Γ, VASP relaxed 15 defect structures with PBEsol, and then, with r²SCAN+rVV10, the best at each charge that the defect held. A relaxation stops, often at its first step in the second functional, once it is predicted to gain under 4 meV more in the first or 8 meV in the second, and that gain is counted. One that runs out of steps may have up to 50 meV left. The size correction (after Kumagai and Oba) uses a static permittivity of 8.7 to 10.6 by axis.", "The remaining notes are on the crystal's structure and ground state.", "The gap in r²SCAN+rVV10 is typically 20 to 30% too narrow, by our tests.", "With spin–orbit coupling a gap in r²SCAN+rVV10 is usually too narrow, so it needn't be nearer the real one than the gap without."], "caution": "Some of these results are doubtful; see the notes after them.", "structure": {"origin_choice": 2, "cell": {"a": 8.551, "c": 6.709}, "sites": [["Ba", "2a", 0.25, 0.25, 0], ["Al", "2c", 0.75, 0.25, 0], ["Al", "2d", 0.75, 0.25, 0.5], ["Te", "8m", 0.0821, 0.9179, 0.2513]], "relaxed_in": "r²SCAN+rVV10", "starting_structure": "a measured one from the Crystallography Open Database"}, "values": {"host_band_gap_eV": 2.25, "stable_charges": [2, 1, 0, -1], "transition_levels": [{"charges": "+2/+1", "above_valence_band_eV": 1.23, "below_conduction_band_eV": 1.02}, {"charges": "+1/0", "above_valence_band_eV": 1.24, "below_conduction_band_eV": 1.02}, {"charges": "0/-1", "above_valence_band_eV": 1.73, "below_conduction_band_eV": 0.52}]}, "ground_state": {"method": "r²SCAN+rVV10", "program": "our DFT code", "energy_above_hull_meV_per_atom": 0, "magnetic_order": "none"}, "notes_on_the_results": {"notes": ["VASP then ran HSE06 on five of the defect's structures and on the perfect cell, with the atoms held. Those are the states that were stable in r²SCAN or might become so, and the hybrid hasn't tested any other charge. The valence-band top is the perfect cell's highest level, moved by r²SCAN's step from its k-point to the true top, and the gap of 2.3 eV is HSE06's by our DFT code. These values leave out spin–orbit coupling, which narrows the ground state's gap by 0.24 eV.", "As the Fermi level rises through the gap, the defect's charge goes from +2 to +1, then 0, then −1. (+2/+1) lies 1.23 eV above the valence-band top and 1.02 eV below the conduction-band bottom. (+1/0) lies 1.24 eV above the valence-band top and 1.02 eV below the conduction-band bottom. (0/−1) lies 1.73 eV above the valence-band top and 0.52 eV below the conduction-band bottom.", "Counting from the valence-band top, the study from r²SCAN+rVV10's energies, in the same gap, has (+2/+1) at 1.22 eV; (+1/0) at 1.23 eV; (0/−1) at 1.80 eV.", "At a charge of −1, with one unpaired electron and 72% of the atoms' spin on one Te, it has 2 Ba at 3.27 Å and 8 Te at 3.64 to 3.74 Å. At a charge of 0, with two unpaired electrons and 68% of the atoms' spin on one Te, it has 2 Ba at 3.38 Å and 8 Te at 3.67 Å. At a charge of +1, with one unpaired electron and 60% of the atoms' spin on one Te, it has 4 Te at 3.04 to 3.37 Å, and one Ba atom has moved 2.7 Å away from it. At a charge of +2, it has 4 Te at 3.07 Å, and one Ba atom has moved 2.8 Å away from it.", "Each charge's spin was chosen at a k-point that splits degenerate levels, and in PBEsol unless another came close there, so a higher one may be the true one. Only its likeliest places were calculated, so a lower one may have been missed. At a charge of +1 and +2 it has pushed one Ba so far that it may have taken that atom's site, and left that atom as the interstitial. The two may then cost less apart. Only the nearest neighbours are listed, so longer bonds may be left out.", "The charge +1 is stable by only 0.01 eV, which is within this method's error, so it may not be stable at all."]}, "run_times": {"this_property": ["Our DFT code, r²SCAN single point, 2 runs (14 atoms): 11 s (24 k-points) and 13 s (72 k-points) on 4 vCPUs (AMD EPYC).", "Our DFT code, r²SCAN single point with band energies (14 atoms, 24 k-points, bands at 34 k-points): 9 s on 16 vCPUs (AMD EPYC).", "Our DFT code, r²SCAN single point with band energies, 2 runs (14 atoms): 11 s (54 k-points, bands at 4 k-points) and 12 s (24 k-points, bands at 11 k-points) on 4 vCPUs (AMD EPYC).", "Our DFT code, HSE06 single point with band energies (14 atoms, 36 k-points, bands at 1 k-point): 1.8 min on 16 vCPUs (Intel Xeon).", "Our DFT code, r²SCAN DFPT Γ-point phonons, permittivity and Born charges with their ground state (14 atoms, 36 k-points, further k-points of its own for the field's response): 14 min on 4 vCPUs (AMD EPYC 7R32).", "pydefect, finite-size charge corrections, 17 runs: 2 to 3 s each on 4 vCPUs (Intel Xeon), summing to 36 s.", "Its runs, timed or not, include those on the perfect crystal, and the semilocal search for the defect's structures."]}}